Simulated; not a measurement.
{"formula": "Ca3B2N4", "space_group": "Pnnm", "property": "point defect", "of": {"defect": "N vacancy", "site": ["N", "8h", 0.2337, 0.4082, 0.1602]}, "method": {"name": "r²SCAN supercell at one k-point, searched from several starting structures in PBEsol, corrected for its size, and set against HSE06's band edges", "program": "VASP 6.6.1, with our DFT code for the band edges and the permittivity, and pydefect 0.10.1 for the correction", "known_error": "Seven anion vacancies' levels were 0.6 eV from measured ones on average; formation energies were 0.5 eV off for Schottky and Frenkel pairs, nearly all in halides, and a like calculation of neutral oxygen vacancies was 0.8 eV off."}, "notes": ["Charges from +3 to +1 were calculated, in a supercell of 108 atoms whose images lie 12.6 Å apart. There, at one mean-value k-point, away from Γ, VASP relaxed six defect structures with PBEsol, and then, with r²SCAN, the best at each charge that the defect held. A relaxation stops, often at its first step in the second functional, once it is predicted to gain under 4 meV more in the first or 8 meV in the second, and that gain is counted. One that runs out of steps may have up to 50 meV left. The size correction (after Kumagai and Oba) uses a static permittivity of 13.5 to 14.4 by axis. Of three sites it is on the one that is lowest at a charge of +3, by 0.09 and 0.12 eV in PBEsol. Its other charges were started only there, and on another site its levels may differ. Of the four sites that N has, only three were calculated.", "The remaining notes are on the crystal's structure and ground state.", "The gap in r²SCAN is typically 20 to 30% too narrow, by our tests."], "caution": "Some of these results are doubtful; see the notes after them.", "structure": {"cell": {"a": 7.354, "b": 10.429, "c": 10.191}, "sites": [["Ca", "2a", 0, 0, 0], ["Ca", "2b", 0, 0, 0.5], ["Ca", "2c", 0, 0.5, 0], ["Ca", "4g", 0.2471, 0.2416, 0], ["Ca", "8h", 0.0096, 0.7394, 0.2536], ["B", "4g", 0.259, 0.7399, 0], ["B", "8h", 0.238, 0.0043, 0.2553], ["N", "4g", 0.0773, 0.7457, 0], ["N", "4g", 0.4392, 0.728, 0], ["N", "8h", 0.2067, 0.1031, 0.1762], ["N", "8h", 0.2337, 0.4082, 0.1602]], "relaxed_in": "r²SCAN", "starting_structure": "a calculated one from the Alexandria database"}, "values": {"host_band_gap_eV": 3.57, "stable_charges": [1, 0], "further_charges_may_be_stable": true, "transition_levels": [{"charges": "+1/0", "above_valence_band_eV": null, "below_conduction_band_eV": null}], "formation_energy_with_fermi_level_at_valence_band_top_eV": {"+1": -1.67, "0": null}, "formation_energy_with_fermi_level_in_mid_gap_eV": 0.12, "growth_for_these_energies": {"favours_the_defect": "most", "chemical_potentials_from_elements_at_0_K_eV": {"N": -2.76}, "in_equilibrium_with": ["solid Ca₃BN₃ from the Materials Project", "solid CaB₄ from the Materials Project"]}, "opposite_growth": {"chemical_potentials_from_elements_at_0_K_eV": {"N": -1.03}, "in_equilibrium_with": ["N₂ gas at 1000 K and 1 bar"], "adds_to_formation_energy_eV": 1.73}, "unpaired_electrons": {"+1": 0, "0": 1}}, "ground_state": {"method": "r²SCAN", "program": "our DFT code", "energy_above_hull_meV_per_atom": 0, "magnetic_order": "none"}, "notes_on_the_results": {"notes": ["Aligned by the mean electrostatic potential, HSE06's valence-band top lies 0.49 eV below r²SCAN's, and its conduction-band bottom 0.17 eV above r²SCAN's, whose gap is 2.90 eV with the supercell's settings. Unless it is said below, a deep level stays put while those edges move, so its depth changes by that edge's shift.", "It isn't known whether the defect can turn negative.", "At a charge of +1, its nearest B (at first 1.34 Å away) moves about 0.25 Å inwards. At a charge of 0 the defect has the localised electron. 27% of its orbital is on one B, with 20% on one N and 23% in all on three Ca nearby. The B's bond to N, of 1.29 Å, lengthens by 0.06 Å. Farther out, three Ca at 3.14 to 3.33 Å move most, by 0.17 to 0.19 Å inwards.", "The following capture's numbers are only for information, and aren't settled, since the energy of one of its two charges isn't. At a charge of 0 the defect can capture a hole from the valence-band top, which frees 2.76 eV. The atoms then move, by 2.5 amu^½ Å in mass-weighted distance, and give 0.88 eV to phonons, so the emission peaks at 1.88 eV. Of that relaxation, 0.32 eV is the correction for the cell's size, mostly for the ions' polarisation beyond it. The motion and its forces are only those within the cell. By the forces that set off that motion, the phonons' mean energy is 95 meV, and so the Huang–Rhys factor is 9.2. That makes the band 0.68 eV wide at half its height in the cold, and 0.70 eV at 300 K. The two states' parabolas cross 1.0 eV up, which is the classical barrier to capture without light. Any error in HSE06's gap passes into these energies.", "No run was made at a negative charge, since the search stops where PBEsol shows no level of the defect's own for more electrons, so such a state isn't ruled out.", "At a charge of 0 the electron is loosely trapped. In our tests such ones came out up to 1.1 eV deeper than in HSE06, so that charge's energy and levels aren't settled.", "These numbers aren't settled, and are only for information. With the Fermi level at the valence-band top, the formation energy came out at 1.09 eV at a charge of 0. A localised carrier's energy is from an orbital of the distorted cell without it, and moves with its band edge from r²SCAN to HSE06. Counted from the valence-band top, the runs put the level (+1/0) at 2.76 eV.", "N₂ is taken as no richer than at 1000 K and 1 bar, and all else is at 0 K. With the Fermi level less than 1.67 eV above the valence-band top its energy is below zero, so it would form until it had pushed the Fermi level back.", "HSE06 often makes so wide a gap too narrow, by a few tenths of an eV or, in the widest, by over 2 eV, so levels may lie further from one edge or both than is given, and one just inside the true gap may be missed. The edges' error also passes into the formation energies of charged states, and of those with a shallow or localised carrier.", "Another form of this crystal is 3 meV per atom lower, so this one may be unstable to a distortion that this supercell can't hold."]}, "run_times": {"this_property": ["Our DFT code, r²SCAN single point (54 atoms, 3×3×3 k-mesh): 15 s on 16 vCPUs (AMD EPYC).", "Our DFT code, HSE06 single point (54 atoms, 3×3×3 k-mesh): 4.8 min on 32 vCPUs (AMD EPYC).", "Our DFT code, r²SCAN single point with band energies (54 atoms, 36 k-points, bands at 4 k-points): 28 s on 16 vCPUs (AMD EPYC).", "Our DFT code, r²SCAN DFPT Γ-point phonons, permittivity and Born charges with their ground state (54 atoms, 24 k-points, further k-points of its own for the field's response): 4.8 min on 16 vCPUs (AMD EPYC).", "pydefect, finite-size charge corrections, 11 runs: 2 to 5 s each on 4 vCPUs, summing to 31 s.", "Its runs, timed or not, include those on the perfect crystal, and any on an element, but not those behind its hull of competing phases."]}}